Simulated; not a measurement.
{"formula": "Sr6La2Al5Ta3O24", "space_group": "R-3m", "property": "spin–orbit splittings at the band edges", "method": {"name": "r²SCAN with spin–orbit coupling", "program": "dft", "known_error": "In our tests on 11 semiconductors with no atom heavier than tellurium, r²SCAN's split-off energies were typically 5% under the measured ones (in Carrier and Wei, arXiv:cond-mat/0403409), while its gaps are usually too narrow, and its spin splittings have had only one test against measurement (Sakano et al., arXiv:1205.3005)."}, "notes": ["The bands, and so the gap, were made self-consistent with spin–orbit coupling, with no atom moved.", "The crystal has an inversion, which with time reversal keeps every level twofold, so no band's spins are split.", "The remaining notes are on the crystal's structure and ground state.", "In a wide-gap oxide of Ti, V, Nb, Ta, Mo or W, the gap in r²SCAN is typically 0 to 15% below the measured edge of absorption, by our tests."], "caution": "Some of these results are doubtful; see the notes after them.", "values": {"r²SCAN_gap_without_the_coupling_eV": 4.04, "r²SCAN_gap_with_the_coupling_eV": 3.94, "valence_top_at": "Γ", "conduction_bottom_at": "Γ", "valence_spin_splitting_meV": 0, "valence_spin_splitting_coefficient_α_eV_Å": 0, "conduction_spin_splitting_meV": 0, "conduction_spin_splitting_coefficient_α_eV_Å": 0}, "structure": {"cell": {"a": 5.466, "c": 53.711}, "sites": [["Sr", "6c", 0, 0, 0.06], ["Sr", "6c", 0, 0, 0.1877], ["Sr", "6c", 0, 0, 0.437], ["La", "6c", 0, 0, 0.3145], ["Al", "3a", 0, 0, 0], ["Al", "6c", 0, 0, 0.1246], ["Al", "6c", 0, 0, 0.3737], ["Ta", "3b", 0, 0, 0.5], ["Ta", "6c", 0, 0, 0.2504], ["O", "18h", 0.1636, 0.8364, 0.1453], ["O", "18h", 0.1645, 0.8355, 0.6467], ["O", "18h", 0.1637, 0.8363, 0.8959], ["O", "18h", 0.1647, 0.8353, 0.3944]], "relaxed_in": "r²SCAN", "starting_structure": "a calculated one from the Materials Project"}, "ground_state": {"method": "r²SCAN", "program": "dft", "energy_above_hull_meV_per_atom": 9, "magnetic_order": "none"}, "notes_on_the_results": {"notes": ["Without the coupling, the conduction edge at Γ has three levels within 48 meV. With it, the second pair of levels there lies 23 meV higher than the first, and the third 260 meV higher. The closest fit to one threefold level has a split-off energy of 245 meV, with the reverse of the coupling's sign in p orbitals. That doesn't count as a value, since they may be unrelated f levels of La.", "Without the coupling, the valence edge isn't a threefold level that lies clear of the other bands, so it gets no split-off energy."]}, "run_times": {"this_property": ["r²SCAN+SOC single point with band energies (40 atoms, 25 k-points, with a search for the band edges over many further k-points): 23 s on 16 vCPUs (AMD EPYC)."]}}